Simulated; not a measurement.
{"formula": "Nb2S9", "space_group": "P-1", "property": "Seebeck coefficient against doping and temperature", "of": {"carriers": "holes"}, "method": {"name": "Boltzmann equation at a constant relaxation time, on r²SCAN's bands with spin–orbit coupling and without rVV10", "program": "The DFT code and BoltzTraP2 26.3.1", "known_error": "In our only tests with gaps over 1 eV in r²SCAN, on three oxides and TiCoSb, whose gaps reach 2.2 eV, it fell short of all 14 measured coefficients, typically by a third. Our checks add no k-points between the lines that a note describes, so a value can occasionally be off by several times what they show, above all where many bands cross near an edge, as in a supercell."}, "notes": ["Each mass is that of one parabolic band with as many holes and the same conductivity or Seebeck coefficient. Those are of the holes alone, and count the undoped crystal's own among them.", "The values without an axis are for grains of all orientations side by side. In so low a symmetry the axes are the conductivity's principal ones, which are found anew at each doping and temperature.", "While one sign of carrier conducts, the coefficient depends on how the relaxation time changes with energy, and not on its length. The second set of values has scattering in proportion to the density of states, which in doped crystals missed measurements by more, nearly always falling short, and sometimes had the wrong sign.", "The highest power factor is sought among the dopings of 10¹⁷ to 10²¹ per cm³ that give the coefficient the carriers' own sign, and leave the Fermi level within 0.5 eV of the gap.", "Doping only moves the Fermi level in the static crystal's bands, which is crude at 10²¹ per cm³. Phonon drag and polarons are left out, and whether the crystal can be so doped or so heated isn't calculated.", "The remaining notes are on the crystal's structure and ground state.", "The gap in r²SCAN+rVV10 is typically 20 to 30% too narrow, by our tests."], "caution": "Some of these results are doubtful; see the notes after them.", "values": {"net_doping_per_cm3": [1e+18, 1e+19, 1e+20, 1e+21], "seebeck_coefficient_microvolt_per_K": {"300 K": [634, 437, 244, 64], "600 K": [696, 497, 299, 97], "900 K": [599, 529, 332, 135]}, "seebeck_coefficient_with_scattering_by_density_of_states_microvolt_per_K": {"300 K": [562, 365, 173, 15], "600 K": [653, 454, 257, 72], "900 K": [587, 505, 309, 125]}, "seebeck_coefficient_by_axis_microvolt_per_K": {"best conducting": {"300 K": [631, 434, 240, 60], "600 K": [695, 497, 298, 100], "900 K": [643, 537, 340, 147]}, "second": {"300 K": [639, 442, 249, 73], "600 K": [698, 500, 301, 96], "900 K": [628, 522, 324, 118]}, "third": {"300 K": [634, 436, 243, 61], "600 K": [690, 492, 293, 86], "900 K": [369, 517, 323, 124]}}, "conductivity_over_relaxation_time_1e18_per_ohm_m_s": {"300 K": [0.0074, 0.074, 0.69, 4.4], "600 K": [0.004, 0.04, 0.39, 2.8], "900 K": [0.0031, 0.028, 0.27, 2.1]}, "conductivity_over_relaxation_time_by_axis_1e18_per_ohm_m_s": {"best conducting": {"300 K": [0.012, 0.12, 1.1, 7.0], "600 K": [0.0064, 0.064, 0.61, 4.4], "900 K": [0.0049, 0.045, 0.44, 3.5]}, "second": {"300 K": [0.0073, 0.073, 0.69, 4.6], "600 K": [0.0041, 0.041, 0.4, 2.9], "900 K": [0.0031, 0.028, 0.27, 2.1]}, "third": {"300 K": [0.0028, 0.028, 0.26, 1.6], "600 K": [0.0015, 0.015, 0.14, 0.99], "900 K": [0.0013, 0.01, 0.097, 0.73]}}, "undoped_seebeck_coefficient_microvolt_per_K": {"600 K": -478, "900 K": -344}, "undoped_seebeck_coefficient_with_scattering_by_density_of_states_microvolt_per_K": {"600 K": -442, "900 K": -302}, "undoped_seebeck_coefficient_by_axis_microvolt_per_K": {"best conducting": {"600 K": -687, "900 K": -474}, "second": {"600 K": -525, "900 K": -420}, "third": {"600 K": 79, "900 K": 54}}, "undoped_conductivity_over_relaxation_time_1e18_per_ohm_m_s": {"600 K": 1.7e-05, "900 K": 0.0017}, "undoped_conductivity_over_relaxation_time_by_axis_1e18_per_ohm_m_s": {"best conducting": {"600 K": 2.7e-05, "900 K": 0.0027}, "second": {"600 K": 1.3e-05, "900 K": 0.0013}, "third": {"600 K": 1.1e-05, "900 K": 0.0011}}, "undoped_carriers_of_each_sign_per_cm3": {"600 K": 1300000000000000.0, "900 K": 1.9e+17}, "fermi_level_below_the_valence_band_top_eV": {"300 K": [-0.13, -0.07, -0.01, 0.08], "600 K": [-0.33, -0.21, -0.09, 0.05], "900 K": [-0.54, -0.36, -0.18, 0.02]}, "conductivity_mass_in_electron_masses": {"300 K": [3.8, 3.8, 4.1, 6.4], "600 K": [7.0, 7.1, 7.3, 10], "900 K": [10, 10, 10, 13]}, "seebeck_mass_in_electron_masses": {"300 K": [3.0, 3.0, 3.0, 2.2], "600 K": [2.4, 2.4, 2.3, 1.7], "900 K": [2.1, 2.1, 2.0, 1.8]}, "highest_power_factor_over_relaxation_time_1e10_W_per_m_K2_s": {"300 K": 4.7, "600 K": 4.5, "900 K": 4.5}, "doping_at_that_power_factor_per_cm3": {"300 K": 2e+20, "600 K": 3e+20, "900 K": 5e+20}, "seebeck_coefficient_at_that_power_factor_microvolt_per_K": {"300 K": 177, "600 K": 196, "900 K": 197}, "gap_of_these_bands_eV": 1.34}, "structure": {"cell": {"a": 7.793, "b": 8.143, "c": 7.886, "alpha": 98.66, "beta": 91.12, "gamma": 94.31}, "sites": [["Nb", "2i", 0.0921, 0.1371, 0.1006], ["Nb", "2i", 0.4133, 0.3958, 0.3591], ["S", "2i", 0.0087, 0.5847, 0.7934], ["S", "2i", 0.0323, 0.8592, 0.1928], ["S", "2i", 0.0916, 0.3104, 0.4102], ["S", "2i", 0.1781, 0.0031, 0.8114], ["S", "2i", 0.2301, 0.4304, 0.084], ["S", "2i", 0.3503, 0.6933, 0.4632], ["S", "2i", 0.3978, 0.0927, 0.2061], ["S", "2i", 0.4258, 0.3343, 0.6635], ["S", "2i", 0.4398, 0.7371, 0.8947]], "relaxed_in": "r²SCAN+rVV10", "starting_structure": "a guess, made by putting other elements into another crystal's structure, and relaxing or resizing it with learned potentials"}, "ground_state": {"method": "r²SCAN+rVV10", "program": "dft", "energy_above_hull_meV_per_atom": 26, "magnetic_order": "none"}, "notes_on_the_results": {"notes": ["The undoped crystal's own electrons and holes change the coefficient by 10 μV/K or more up to 10¹⁸ per cm³ at 900 K, and the second set's often at heavier doping and lower temperature too. Those values hang on the gap, and on giving electrons and holes the same relaxation time. r²SCAN usually makes a gap too narrow. HSE06 gives these bands a gap of 2.04 eV.", "The bands have a gap of 1.34 eV, against a gap of 1.34 eV without spin–orbit coupling.", "Within 0.3 eV of their top, the valence bands have maxima at the zone-boundary point k = (0, 0.5, −0.5) (one valley) and at the zone-boundary point k = (0.5, −0.5, 0.5) (one valley, 0.25 eV lower). Here k is in the reciprocal axes of the conventional cell. Valleys with a barrier of under 15 meV between them count as one. Where two bands cross, the interpolation can make the crossing look like a valley.", "The sums count the calculated bands' states within 1.2 eV of the band edges, with BoltzTraP2's limit on the Fermi function's argument (fd._FD_XMAX) set to 60. For the second set, our script finds the mean squared velocity at each energy in bins of 0.005 meV, on up to eight randomly shifted k-meshes.", "BoltzTraP2 interpolated the bands from 604 k-points that symmetry leaves distinct, and misses further points near the edges by about 1 meV. The crystal's lattice planes lie up to 8.0 Å apart, so each k-point near a band edge was put on a line of 12 across the zone, at right angles to those planes. As a check, the sums were repeated with lines of half as many, and with a Fourier series that is smoother from one line to the next, each time with other random shifts. That changes the given tables of Seebeck coefficients and conductivities by 4% or less, with a coefficient's size taken as at least 86 μV/K and at most 500.", "The undoped values hang on the gap, and the coefficient above all on the assumption that electrons and holes have the same relaxation time. At 600 K they hold only for a perfect crystal, since a real one's defects can outnumber so few carriers. At 300 K so few carriers cross the gap that they aren't given."]}, "run_times": {"this_property": ["r²SCAN single point (22 atoms, 3×3×3 k-mesh): 8 s on 4 vCPUs (AMD EPYC).", "r²SCAN single point (22 atoms, 90 k-points): 12 s on 16 vCPUs (AMD EPYC).", "r²SCAN single point with band energies, 3 runs (22 atoms, 3×3×3 k-mesh): from 7 s (bands at 15 k-points) to 18 s (bands at 107 k-points) on 16 vCPUs (AMD EPYC), summing to 35 s.", "r²SCAN+SOC single point with band energies, 2 runs (22 atoms, 3×3×3 k-mesh): 34 s (bands at 46 k-points) and 2.2 min (bands at 174 k-points) on 16 vCPUs (AMD EPYC).", "r²SCAN+SOC single point with band energies, 2 runs (22 atoms, 3×3×3 k-mesh, bands at 213 k-points): 4.3 to 7.5 min each on 16 vCPUs (Intel Xeon).", "BoltzTraP2, band interpolation and Boltzmann transport, 3 runs (22 atoms, 15 bands): from 6 s (304 irreducible k-points) to 9 s (604 irreducible k-points) on 4 vCPUs (AMD EPYC), summing to 22 s.", "BoltzTraP2, band interpolation and search for valleys (22 atoms, 15 bands, 184 irreducible k-points): 2 s on 4 vCPUs (AMD EPYC).", "Together these used 4.2 vCPU-hours."]}}